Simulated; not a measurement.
{"formula": "CdSiP2", "space_group": "I-42d", "property": "relaxed structure and ground state", "method": {"name": "r²SCAN", "program": "ABINIT 10.8.3", "in_general": "The crystal is relaxed with density functional theory in ABINIT, a plane-wave PAW code, using r²SCAN, a meta-GGA functional, with spin. DFT starts from a learned potential's guess (PET-MAD or PET-OMat) where that lies near the starting structure, and from the starting structure too where the guess goes far. A few collinear magnetic orders are tried wherever a moment survives, and the relaxation keeps the starting symmetry unless such an order lowers it. All this is at 0 K, for perfectly ordered crystals, without zero-point energy, spin–orbit coupling, a Hubbard U or long-range dispersion forces. ABINIT's PAW files are the JTH set, which was made with PBE."}, "structure": {"cell": {"a": 5.692, "c": 10.479}, "sites": [["Cd", "4a", 0, 0, 0], ["Si", "4b", 0, 0, 0.5], ["P", "8d", 0.2965, 0.25, 0.125]], "relaxed_in": "r²SCAN", "starting_structure": "a calculated one from the Open Quantum Materials Database", "before_relaxation": {"space_group": "I-42d", "cell": {"a": 5.714, "c": 10.494}, "sites": [["Cd", "4a", 0, 0, 0], ["Si", "4b", 0, 0, 0.5], ["P", "8d", 0.296, 0.25, 0.125]]}}, "values": {"volume_Å3_per_atom": 21.22, "density_g_per_cm3": 3.96, "formation_energy_eV_per_atom": -0.295, "band_gap_eV": 1.62, "least_direct_gap_eV": 1.62, "magnetic_order": "none"}, "notes_on_the_results": {"notes": ["Relaxed CdSiP₂: space group I-42d, 8 atoms in the primitive cell, 21.22 Å³ per atom, 3.96 g/cm³", "Neighbours: Cd has 4 P at 2.57 Å [CdP₄ tetrahedron, angles 105 to 119°]. Si has 4 P at 2.25 Å [SiP₄ tetrahedron]. P has 2 Si at 2.25 Å (118° apart) and 2 Cd at 2.57 Å. The shortest Cd–Cd distance is 3.87 Å, Cd–Si 3.87 Å and Si–Si 3.87 Å.", "Formation energy: −0.295 eV per atom, from hcp Cd (space group P6_3/mmc), Si (space group Fd-3m) and black P (space group Cmce; measured enthalpies start from red P or else from white P, which lies higher).", "Magnetism: no moments survive from a start with parallel spins.", "Band gap (r²SCAN): 1.62 eV, direct, at Γ."]}, "run_times": {"this_calculation": ["ABINIT, r²SCAN single point, 2 runs (8 atoms): 89 s (147 k-points) and 1.8 min (32 k-points, spin-polarised, light settings) on 16 vCPUs (AMD EPYC).", "The learned potential PET-OMat, finite-difference Hessian to precondition DFT's relaxation (8 atoms): 7 s on 4 vCPUs (AMD EPYC).", "ABINIT, r²SCAN relaxation (8 atoms, 32 k-points, 3 steps): 3.2 min on 16 vCPUs (AMD EPYC).", "ABINIT, r²SCAN single point with band energies (8 atoms, 75 k-points, bands at 49 k-points): 7.4 min on 16 vCPUs (AMD EPYC).", "Together these used 3.7 vCPU-hours."]}}